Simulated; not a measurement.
{"formula": "Cs2I3O8(IO3)", "space_group": "P6_3", "property": "spin–orbit splittings at the band edges", "method": {"name": "r²SCAN with spin–orbit coupling", "program": "dft", "known_error": "In our tests on 11 semiconductors with no atom heavier than tellurium, r²SCAN's split-off energies were typically 5% under the measured ones (in Carrier and Wei, arXiv:cond-mat/0403409), while its gaps are usually too narrow, and its spin splittings have had only one test against measurement (Sakano et al., arXiv:1205.3005)."}, "notes": ["The bands, and so the gap, were made self-consistent with spin–orbit coupling, with no atom moved.", "Coordinates of k are in the reciprocal axes of the conventional cell.", "The remaining notes are on the crystal's structure and ground state.", "The gap in r²SCAN is typically 20 to 30% too narrow, by our tests."], "structure": {"cell": {"a": 7.311, "c": 13.874}, "sites": [["Cs", "2b", "1/3", "2/3", 0], ["Cs", "2b", "1/3", "2/3", 0.3722], ["I", "2a", 0, 0, 0.4262], ["I", "6c", 0.1407, 0.807, 0.6761], ["O", "2a", 0, 0, 0.1682], ["O", "2b", "1/3", "2/3", 0.6957], ["O", "6c", 0.0535, 0.6672, 0.1837], ["O", "6c", 0.0931, 0.8404, 0.8662], ["O", "6c", 0.1147, 0.7616, 0.5486]], "relaxed_in": "r²SCAN", "starting_structure": "a calculated one from the Materials Project"}, "values": {"r²SCAN_gap_without_the_coupling_eV": 3.41, "r²SCAN_gap_with_the_coupling_eV": 3.33, "valence_top_at": "K", "conduction_bottom_at": "near k = (0.31, 0.02, 0)", "valence_spin_splitting_meV": 0, "conduction_spin_splitting_meV": 68, "conduction_spin_splitting_coefficient_α_eV_Å": 0.27}, "ground_state": {"method": "r²SCAN", "program": "dft", "energy_above_hull_meV_per_atom": 0, "magnetic_order": "none"}, "notes_on_the_results": {"notes": ["Without the coupling, neither edge is a threefold level that lies clear of the other bands, so no split-off energy is given.", "Spins at the valence edge: the band's two branches lie within 1 meV of each other. The edge is a valley away from the k-points at which time reversal makes them meet, so it has no linear coefficient. Of such points the band comes nearest to the edge at M, 29 meV lower, near which its branches part by 2αk, with α of 0.06 eV Å along [0 0 1] and under 0.05 across it.", "Spins at the conduction edge: the next level's spin isn't opposed to the edge's. The edge and the nearest level with an opposed spin lie 68 meV apart. The edge lies 0.177 Å⁻¹ from M, where time reversal makes them meet, and 17 meV lower than the band there. Near M they part by 2αk, with a linear coefficient α of 0.27 eV Å along [3 −1 0], 0.12 along [0 0 1], and next to nothing at right angles to both. The spins keep mostly to one axis, roughly along [3 1 0]. Their component along it makes up 91% of their squared length, with each direction of k weighted by its splitting squared. The points that are equivalent to it, or nearly, have other axes, and over them all the share is 46%. Rashba's pattern makes up 12% of the spins' squared length, with the same weights."]}, "run_times": {"this_property": ["r²SCAN+SOC single point with band energies (34 atoms, 32 k-points, with a search for the band edges over many further k-points): 94 s on 16 vCPUs (AMD EPYC)."]}}